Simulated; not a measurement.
{"formula": "ScGeSbO6", "space_group": "P4_2nm", "property": "point defect", "of": {"defect": "Sb vacancy"}, "method": {"name": "DD-RSH-CAM supercell at one k-point, with the atoms held where r²SCAN left them after a search in PBEsol, and corrected for its size", "program": "VASP 6.6.1, with our DFT code for the band gap and the permittivities, and pydefect 0.10.1 for the correction"}, "notes": ["Charges from +3 to −5 were calculated, in a supercell of 90 atoms whose images lie 10.3 Å apart. There, at one mean-value k-point, away from Γ, VASP relaxed 70 defect structures with PBEsol, and then, with r²SCAN, the best at each charge that the defect held. A relaxation stops, often at its first step in the second functional, once it is predicted to gain under 4 meV more in the first or 8 meV in the second, and that gain is counted. One that runs out of steps may have up to 50 meV left. The size correction (after Kumagai and Oba) uses a static permittivity of 12.4 to 14.9 by axis.", "Only the nearest neighbours are listed, so longer bonds may be left out.", "In our tests on nine oxides of Zn, Cd or main-group metals, DD-RSH-CAM's gap was always wider than the measured one, by 0.7 eV on average. So this gap may be too wide, and levels may lie nearer one edge or both than is given.", "The remaining notes are on the crystal's structure and ground state.", "The gap in r²SCAN is typically 20 to 30% too narrow, by our tests."], "caution": "Some of these results are doubtful; see the notes after them.", "structure": {"cell": {"a": 4.631, "c": 9.16}, "sites": [["Sc", "2a", 0, 0, 0], ["Ge", "2a", 0, 0, 0.332], ["Sb", "2a", 0, 0, 0.6668], ["O", "4c", 0.184, 0.184, 0.4934], ["O", "4c", 0.1955, 0.1955, 0.1784], ["O", "4c", 0.2069, 0.2069, 0.8257]], "relaxed_in": "r²SCAN", "starting_structure": "a calculated one from the Alexandria database"}, "values": {"host_band_gap_eV": 5.11, "stable_charges": null, "transition_levels": [{"charges": "+3/+2", "above_valence_band_eV": 0.61, "below_conduction_band_eV": 4.49}, {"charges": "+2/0", "above_valence_band_eV": null, "below_conduction_band_eV": null}, {"charges": "0/-1", "above_valence_band_eV": 2.35, "below_conduction_band_eV": 2.76}, {"charges": "-1/-2", "above_valence_band_eV": 2.96, "below_conduction_band_eV": 2.14}, {"charges": "-2/-4", "above_valence_band_eV": null, "below_conduction_band_eV": null}, {"charges": "-4/-5", "above_valence_band_eV": 3.84, "below_conduction_band_eV": 1.26}]}, "ground_state": {"method": "r²SCAN", "program": "our DFT code", "energy_above_hull_meV_per_atom": 48, "magnetic_order": "none"}, "notes_on_the_results": {"notes": ["VASP then ran DD-RSH-CAM on nine of the defect's structures and on the perfect cell, with the atoms held. Those are the states that were stable in r²SCAN or might become so, and the hybrid hasn't tested any other charge. The valence-band top is the perfect cell's highest level, moved by r²SCAN's step from its k-point to the true top, and the gap of 5.1 eV is DD-RSH-CAM's by our DFT code. These values leave out spin–orbit coupling, which hardly changes the ground state's gap. DD-RSH-CAM's share of exact exchange falls from 100% at short range to 24% at long range, which is the inverse of the crystal's electronic permittivity, and is half way between at 0.3 Å.", "The study in r²SCAN has these doubts. The closed shell at a charge of −3 came out unstable beside a stable open one, from whose structure it wasn't started. So a lower form or spin of it may have been missed, and its energy and levels aren't settled. That charge may be the lowest in mid-gap, so the energy there isn't settled. There is only a bound on the energy at a charge of +1, so the levels on either side aren't settled. With the Fermi level at the conduction-band bottom, Ge on Sb's site and a distant vacancy of Ge together cost 1.5 eV less, so there this vacancy may turn into such a pair. By this method a hole also traps itself in the perfect crystal, by 0.27 eV, so no more than the rest of its depth binds it to the defect. The hybrid ran only on its structures, so a level beside a charge of −3 isn't settled here either.", "As the Fermi level rises through the gap, the defect's charge seems to go from +3 to +2, then 0, then −1, then −2, then −4, then −5. (+3/+2) lies 0.61 eV above the valence-band top and 4.49 eV below the conduction-band bottom. (+2/0) isn't settled: at a charge of +1, a further electron may well be held like the one before it, but this method can't show by how much. Whatever that state's energy, the charges +2 and 0 cross 2.26 eV above the valence-band top and 2.85 eV below the conduction-band bottom. The charge of 0 may not be stable at all, since the state at a charge of +1 may lie lower. (0/−1) lies 2.35 eV above the valence-band top and 2.76 eV below the conduction-band bottom. (−1/−2) lies 2.96 eV above the valence-band top and 2.14 eV below the conduction-band bottom. (−2/−4) isn't settled, and came out 3.34 eV above the valence-band top and 1.77 eV below the conduction-band bottom. It takes more than one electron at once (negative U), and there the charge −3 lies 0.59 eV higher. (−4/−5) lies 3.84 eV above the valence-band top and 1.26 eV below the conduction-band bottom.", "Counting from the valence-band top, the study from r²SCAN's energies, in HSE06's gap of 3.8 eV, has (+3/+2) at 0.52 eV; (+2/0) unsettled at 1.13 eV; (0/−1) at 1.48 eV; (−1/−2) at 2.11 eV; (−2/−4) unsettled at 2.19 eV; (−4/−5) at 2.78 eV. That puts (+3/+2) 3.27 eV, (0/−1) 2.31 eV, (−1/−2) 1.68 eV and (−4/−5) 1.01 eV below HSE06's conduction-band bottom. That study's energy at a charge of −4 isn't plain r²SCAN's, whose self-interaction tends to spread a carrier. The trapped hole's energy is taken from its orbital, as calculated in the same structure without that carrier. Not all of that study's levels are settled.", "At a charge of −5, its 6 nearest O (at first 1.99 Å away) move about 0.2 Å outwards. At a charge of −4, with one unpaired electron and 83% of the atoms' spin on one O, its 6 nearest O (at first 1.99 Å away) move by up to 0.3 Å outwards. At a charge of −2, with one unpaired electron and 78% of the atoms' spin on one O, one O atom nearby moves 1.6 Å, and then has 1 O at 1.37 Å. At a charge of −1, one O atom nearby moves 2.0 Å, into the empty site, and then has 2 O at 1.43 to 1.50 Å. At a charge of 0, with one unpaired electron and 82% of the atoms' spin on one O, one O atom nearby moves 1.9 Å, into the empty site, and then has 2 O at 1.41 Å.", "At a charge of 0, DD-RSH-CAM leaves a force of 3.1 eV/Å, net of any in the perfect cell, on an atom, so that state might gain up to some tenths of an eV by relaxing. With self-interaction taken out, the study in r²SCAN traps a hole 2.78 eV from the valence-band top, at a charge of −4. Methods can differ by half an eV or more on such a carrier, even on one structure.", "At a charge of −3 or above, the vacancy's holes can bond the anions around it in many ways. So further starting structures brought those anions together, or moved one towards the empty site. The most promising new structures, if any, were also relaxed in r²SCAN, and count where it finds them clearly lower. A still lower one isn't ruled out. At a charge of −5 the correction for the cell's size is 5.2 eV. It takes the charge as a point, and hasn't been tested here at so high a charge, so what rests on that state is less sure than usual.", "The remaining notes are on the crystal's structure and ground state.", "The crystal lies 48 meV per atom above another structure of this formula, one from our own calculations in space group P321."], "on_the_method": {"known_error": "This sort of defect wasn't checked systematically, but donors' levels deeper than 0.1 eV were 0.4 eV from measured ones on average, and anion vacancies' 0.2 eV."}}, "run_times": {"this_property": ["Our DFT code, r²SCAN DFPT permittivity and Born charges with their ground state (18 atoms, 64 k-points, further k-points of its own for the field's response): 14 s on 16 vCPUs (AMD EPYC).", "Our DFT code, RPA@r²SCAN dielectric matrix at one q-point with its ground state (18 atoms, 4 k-points, 820 empty bands, 150 eV screening cutoff): 9 s on 16 vCPUs (AMD EPYC).", "Our DFT code, DD-RSH-CAM single point (18 atoms, 75 k-points): 25 s on 16 vCPUs (AMD EPYC).", "Our DFT code, r²SCAN single point (18 atoms, 75 k-points): 6 s on 4 vCPUs (AMD EPYC).", "Our DFT code, HSE06 single point (18 atoms, 75 k-points): 30 s on 16 vCPUs (AMD EPYC).", "Our DFT code, r²SCAN single point with band energies (18 atoms, 128 k-points, bands at 4 k-points): 9 s on 4 vCPUs (AMD EPYC).", "Our DFT code, r²SCAN DFPT Γ-point phonons, permittivity and Born charges with their ground state (18 atoms, 64 k-points, further k-points of its own for the field's response): 41 s on 16 vCPUs (AMD EPYC).", "pydefect, finite-size charge corrections, 94 runs: 1 to 3 s each on 4 vCPUs, summing to 3.4 min.", "Its runs, timed or not, include those on the perfect crystal, and the semilocal search for the defect's structures."]}}